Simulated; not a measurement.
{"material": "amorphous SiO₂/largely crystalline HfO₂ with an oxide layer of 75% Ba and 25% Gd", "family": "dipole layers between amorphous silica and largely crystalline hafnia", "design": {"dopant": "Gd", "codopant": "Ba", "share": 75}, "added_cations_1e14_per_cm2": {"Ba": 5.44, "Gd": 1.81}, "method": "Learned potentials made this structure. NEP89 quenched the two films, and PET-MAD relaxed them, and then, with every mass set to 25 u, melted the middle of the stack at 5000 K, held it at 3200 K for 4.5 ps, cooled it to 1400 K in 9 ps and then to 100 K, and relaxed it. r²SCAN in VASP at 420 eV (PAW, Γ point, dipole correction) then relaxed it for up to 12 steps, towards 0.12 eV/Å. Atoms tagged 0 stayed where the potentials put them, and those tagged 2 moved as one body. A threshold shift is the vacuum step of a blank, which is the same stack with a layer of HfO₂, less this stack's. The learned potential is poor for open 4f shells, so it melted Y in place of Gd, and only the DFT relaxation tells the two apart. There Gd is trivalent, with its 4f electrons held in the core, so their levels are left out of the gap. Our DFT code has no PAW file of Eu, Gd or Yb with 4f in the core, so VASP calculated these cells. The undoped ones are our DFT code's.", "check_against_measurements": "This method missed its check: for six elements, differences between mean shifts were 0.32 V off, where 0.25 was allowed and predicting no change gives 0.44. That supports a large change's direction, and not its size. The other quantities are unchecked. No measured shift was compared for Ba. Measured with Gd alone, in other stacks: about −0.35 V from a cap of unknown dose, though +0.11 V without the gate's silicon overlayer (Caraveo-Frescas et al., Applied Physics Letters, 2012).", "limits": "There is no silicon channel, gate metal or fixed charge, and the layer was put at the interface by hand. The potentials have no explicit long-range electrostatics. PET-MAD's energies favour large dipoles more than r²SCAN's do, so it probably exaggerates differences between layers. The slab's free faces can set its gap. The melt's height is fixed by an assumed volume for each oxide, which the added thickness mostly repeats.", "note": "This is one small glass. Its step scatters from glass to glass by 0.6 to 1.2 V, depending on the layer, so only the mean of many is a prediction. A state's shares are of its weight inside VASP's PAW spheres, and another division would give other shares.", "zero_of_the_shifts": "The blank only adds HfO₂ to HfO₂, which should shift nothing, yet its vacuum step lies 0.26 ± 0.05 V from that of the stack with no layer, for an unknown cause. So the zero of these shifts is unsure by about that much, and those from the blank were mostly more negative than the measured ones.", "threshold_shift_of_all_cells_V": {"mean": -1.005, "standard_error": 0.079, "cells": 126, "mean_from_the_stack_with_no_layer": -0.74}, "r2SCAN": {"vacuum_step_hafnia_less_silica_eV": -0.104, "slab_gap_eV": 4.016, "highest_filled_state_shares": {"O": 0.95, "Si": 0.0, "Hf": 0.05, "Ba": 0.0, "Gd": 0.0}, "lowest_empty_state_shares": {"O": 0.49, "Si": 0.36, "Hf": 0.03, "Ba": 0.05, "Gd": 0.07}, "threshold_shift_V": -1.536, "largest_force_left_eV_per_angstrom": 0.173, "dopants": {"Ba": {"effective_coordination_number": 5.74, "oxygen_bond_angstrom": 2.733, "share_of_its_oxygens_on_Si": 0.58, "share_of_its_oxygens_on_Hf": 0.67}, "Gd": {"effective_coordination_number": 5.02, "oxygen_bond_angstrom": 2.298, "share_of_its_oxygens_on_Si": 0.58, "share_of_its_oxygens_on_Hf": 0.5}}, "Si_O_Si_bridges": 39, "oxygens_on_one_Si": 18, "O_O_bonds": 0}, "HSE06_on_that_structure": {"slab_gap_eV": 4.984}, "structure_from_the_learned_potentials": {"cell_angstrom": [10.5, 10.5, 30.0], "elements": "O O Si O Si O Si O O O O Si O Si O O Si O O O O O O Si O O O O Si O O O Si Si Si O O Si O O Si O Si O O Si Si O O Si O Si Si O Si Si O O O O O O O O O O O Si O O Si Si O O Hf Hf O O O Hf Hf O O O O Hf Hf O Hf O Hf Hf O O O O O O O Hf Hf O O O O O O O O O Hf Hf O O O Hf Hf O O Hf O Hf O O O O Hf O Hf Hf O Hf Hf O O O O O Hf O Hf O O O O O O Ba Gd O Gd O O Ba O Ba Ba O O Ba Ba", "tags": "00001100111011010101000000110000100001011011001110101111010001100100101011122122111212212221211121221111211112211212122221222111222112221212122111111111111111111", "positions_angstrom": [[2.664, 7.051, 7.714], [5.564, 3.476, 8.186], [6.219, 0.589, 7.216], [2.446, 10.055, 9.126], [7.79, 3.632, 14.732], [7.195, 9.805, 10.261], [6.163, 3.412, 6.685], [1.375, 8.033, 5.682], [7.004, 0.046, 12.764], [6.723, 6.454, 10.186], [9.555, 0.888, 12.868], [8.824, 4.387, 7.503], [2.664, 4.78, 12.1], [4.197, 4.338, 11.989], [7.292, 1.156, 8.328], [0.47, 6.406, 12.093], [5.41, 6.345, 6.192], [4.136, 7.097, 10.098], [6.736, 7.254, 5.883], [9.438, 8.477, 12.556], [0.376, 8.959, 7.933], [8.032, 5.595, 8.183], [9.531, 3.603, 8.744], [0.558, 3.048, 8.766], [3.46, 4.846, 8.764], [6.916, 9.828, 6.481], [8.079, 2.854, 16.14], [4.553, 3.504, 10.633], [0.179, 8.973, 6.335], [4.008, 6.889, 5.498], [3.392, 2.081, 8.786], [5.607, 4.732, 5.868], [1.373, 2.249, 15.356], [7.649, 8.38, 6.673], [3.836, 6.4, 8.642], [9.908, 4.815, 6.363], [5.872, 1.86, 6.219], [6.597, 8.717, 17.83], [5.21, 6.528, 7.79], [0.74, 8.621, 10.544], [8.052, 1.318, 12.525], [7.77, 8.082, 8.284], [5.469, 6.908, 11.036], [9.222, 6.989, 10.233], [9.162, 8.438, 6.036], [3.307, 0.58, 8.164], [7.978, 6.809, 9.235], [8.022, 1.661, 10.897], [8.891, 4.771, 14.274], [0.934, 4.253, 6.257], [0.931, 3.247, 14.1], [4.21, 3.451, 9.05], [8.113, 0.548, 9.685], [4.745, 10.466, 11.308], [0.671, 9.681, 9.321], [6.158, 9.837, 11.536], [0.987, 2.714, 5.636], [4.54, 3.28, 13.138], [1.383, 4.032, 7.787], [1.86, 5.415, 5.624], [4.829, 0.07, 7.912], [0.984, 3.03, 10.325], [9.712, 0.032, 9.582], [2.594, 0.757, 6.709], [7.766, 3.491, 6.704], [5.094, 5.745, 12.122], [0.278, 0.039, 5.828], [2.464, 6.873, 6.094], [5.862, 8.201, 11.959], [0.528, 1.597, 8.017], [10.189, 7.648, 11.392], [1.073, 1.298, 6.487], [1.729, 6.92, 17.472], [10.169, 3.318, 20.729], [0.967, 6.593, 19.341], [2.516, 8.695, 24.082], [1.046, 8.698, 22.688], [7.645, 2.736, 19.224], [9.017, 8.706, 22.481], [2.518, 1.693, 24.081], [9.086, 8.872, 20.208], [10.367, 10.441, 20.85], [5.126, 1.517, 18.626], [1.371, 10.447, 24.502], [6.926, 10.267, 17.341], [2.517, 5.191, 24.079], [10.434, 3.445, 22.966], [2.013, 4.813, 19.685], [7.771, 5.197, 24.066], [3.815, 6.944, 24.451], [5.18, 6.946, 22.976], [4.083, 1.571, 20.253], [3.814, 10.444, 24.456], [10.168, 1.548, 18.775], [10.375, 8.439, 15.274], [5.516, 2.355, 16.225], [9.017, 1.696, 22.484], [1.054, 3.016, 16.799], [1.049, 5.194, 22.683], [5.178, 10.446, 22.978], [3.917, 5.318, 20.26], [2.953, 8.392, 15.684], [5.053, 8.68, 18.498], [2.75, 7.246, 20.063], [3.763, 8.7, 22.495], [2.822, 10.17, 20.198], [4.739, 5.443, 18.515], [4.75, 3.478, 20.806], [5.161, 10.434, 20.929], [6.293, 8.697, 22.682], [5.181, 3.445, 22.975], [0.706, 3.372, 18.92], [10.248, 5.152, 18.452], [6.295, 1.694, 22.689], [3.01, 2.166, 15.199], [10.436, 6.946, 22.964], [4.21, 8.696, 20.381], [9.068, 6.949, 24.434], [6.624, 10.444, 24.5], [7.77, 8.697, 24.067], [9.021, 5.198, 22.48], [4.54, 3.653, 15.103], [1.37, 3.446, 24.502], [9.066, 10.448, 24.444], [3.767, 1.692, 22.495], [2.21, 2.053, 19.49], [1.194, 0.213, 19.245], [7.716, 8.065, 18.86], [7.772, 1.695, 24.071], [10.432, 10.448, 22.968], [3.815, 3.441, 24.451], [6.872, 1.817, 17.576], [8.883, 1.641, 20.356], [6.295, 5.197, 22.681], [6.626, 3.449, 24.496], [1.373, 6.943, 24.497], [5.176, 6.896, 20.892], [9.065, 3.447, 24.437], [1.255, 8.694, 16.673], [3.767, 5.192, 22.495], [0.016, 9.902, 13.791], [1.049, 1.697, 22.686], [6.626, 6.948, 24.495], [7.901, 10.444, 20.16], [3.647, 5.377, 15.446], [6.406, 4.528, 14.838], [0.188, 8.768, 18.768], [7.867, 5.277, 20.01], [4.157, 6.814, 16.984], [1.963, 10.345, 17.47], [0.579, 4.215, 12.181], [6.295, 7.773, 16.507], [1.716, 9.68, 12.99], [0.348, 5.254, 15.848], [7.629, 2.574, 13.449], [4.218, 0.136, 16.352], [7.521, 7.017, 14.271], [10.05, 7.035, 20.744], [0.719, 0.767, 15.168], [2.87, 1.255, 11.987], [2.816, 7.425, 13.176]]}, "structure_after_r2SCAN": {"cell_angstrom": [10.5, 10.5, 30.0], "elements": "O O Si O Si O Si O O O O Si O Si O O Si O O O O O O Si O O O O Si O O O Si Si Si O O Si O O Si O Si O O Si Si O O Si O Si Si O Si Si O O O O O O O O O O O Si O O Si Si O O Hf Hf O O O Hf Hf O O O O Hf Hf O Hf O Hf Hf O O O O O O O Hf Hf O O O O O O O O O Hf Hf O O O Hf Hf O O Hf O Hf O O O O Hf O Hf Hf O Hf Hf O O O O O Hf O Hf O O O O O O Ba Gd O Gd O O Ba O Ba Ba O O Ba Ba", "tags": "00001100111011010101000000110000100001011011001110101111010001100100101011122122111212212221211121221111211112211212122221222111222112221212122111111111111111111", "positions_angstrom": [[2.664, 7.051, 7.714], [5.564, 3.476, 8.186], [6.219, 0.589, 7.216], [2.446, 10.055, 9.126], [8.061, 3.645, 14.483], [7.228, 9.79, 10.217], [6.163, 3.412, 6.685], [1.375, 8.033, 5.682], [7.008, 0.041, 12.707], [6.736, 6.472, 10.184], [9.57, 0.888, 12.905], [8.824, 4.387, 7.503], [2.695, 4.779, 12.05], [4.237, 4.385, 11.962], [7.292, 1.156, 8.328], [0.501, 6.409, 12.048], [5.41, 6.345, 6.192], [4.136, 7.133, 10.071], [6.736, 7.254, 5.883], [9.512, 8.534, 12.474], [0.376, 8.959, 7.933], [8.032, 5.595, 8.183], [9.531, 3.603, 8.744], [0.558, 3.048, 8.766], [3.46, 4.846, 8.764], [6.916, 9.828, 6.481], [8.559, 2.976, 15.886], [4.588, 3.531, 10.611], [0.179, 8.973, 6.335], [4.008, 6.889, 5.498], [3.392, 2.081, 8.786], [5.607, 4.732, 5.868], [1.754, 2.172, 15.219], [7.649, 8.38, 6.673], [3.836, 6.4, 8.642], [9.908, 4.815, 6.363], [5.872, 1.86, 6.219], [7.195, 8.704, 17.462], [5.21, 6.528, 7.79], [0.798, 8.552, 10.472], [8.086, 1.286, 12.47], [7.77, 8.082, 8.284], [5.475, 6.953, 11.003], [9.235, 6.977, 10.217], [9.162, 8.438, 6.036], [3.307, 0.58, 8.164], [7.987, 6.81, 9.23], [8.083, 1.636, 10.853], [9.192, 4.641, 13.786], [0.934, 4.253, 6.257], [1.228, 3.117, 13.968], [4.21, 3.451, 9.05], [8.155, 0.527, 9.652], [4.777, 10.544, 11.184], [0.712, 9.669, 9.315], [6.158, 9.872, 11.461], [0.987, 2.714, 5.636], [4.708, 3.342, 13.061], [1.383, 4.032, 7.787], [1.86, 5.415, 5.624], [4.829, 0.07, 7.912], [0.996, 3.008, 10.308], [9.752, 0.013, 9.583], [2.594, 0.757, 6.709], [7.766, 3.491, 6.704], [5.108, 5.802, 12.088], [0.278, 0.039, 5.828], [2.464, 6.873, 6.094], [5.844, 8.258, 11.905], [0.528, 1.597, 8.017], [10.235, 7.642, 11.342], [1.073, 1.298, 6.487], [2.056, 6.857, 17.04], [10.731, 3.257, 20.415], [1.547, 6.541, 18.968], [3.103, 8.641, 23.705], [1.632, 8.644, 22.311], [8.22, 2.672, 18.895], [9.603, 8.652, 22.104], [3.105, 1.639, 23.704], [9.684, 8.831, 19.84], [10.949, 10.38, 20.494], [5.692, 1.457, 18.291], [1.957, 10.392, 24.125], [7.538, 10.251, 16.959], [3.104, 5.137, 23.702], [11.02, 3.39, 22.589], [2.602, 4.807, 19.368], [8.357, 5.143, 23.689], [4.402, 6.89, 24.074], [5.767, 6.892, 22.599], [4.658, 1.515, 19.923], [4.401, 10.39, 24.08], [10.771, 1.511, 18.471], [10.813, 8.374, 15.008], [6.036, 2.283, 15.914], [9.604, 1.642, 22.107], [1.491, 3.02, 16.607], [1.636, 5.14, 22.306], [5.765, 10.391, 22.601], [4.531, 5.248, 19.9], [3.388, 8.374, 15.371], [5.689, 8.707, 18.188], [3.462, 7.223, 19.326], [4.349, 8.645, 22.118], [3.406, 10.132, 19.89], [5.393, 5.306, 18.186], [5.343, 3.419, 20.445], [5.753, 10.39, 20.563], [6.879, 8.642, 22.305], [5.768, 3.39, 22.598], [1.29, 3.334, 18.673], [10.781, 5.101, 18.225], [6.881, 1.64, 22.312], [3.387, 2.08, 15.044], [11.022, 6.892, 22.587], [4.803, 8.67, 20.02], [9.654, 6.895, 24.057], [7.211, 10.389, 24.123], [8.356, 8.643, 23.69], [9.607, 5.143, 22.104], [4.899, 3.611, 14.998], [1.957, 3.392, 24.125], [9.652, 10.394, 24.067], [4.353, 1.638, 22.118], [2.802, 2.021, 19.176], [1.797, 0.189, 18.924], [8.34, 8.032, 18.446], [8.359, 1.64, 23.694], [11.019, 10.394, 22.592], [4.401, 3.387, 24.074], [7.398, 1.776, 17.275], [9.46, 1.574, 20.007], [6.881, 5.143, 22.304], [7.212, 3.395, 24.12], [1.959, 6.889, 24.12], [5.726, 6.849, 20.528], [9.652, 3.393, 24.06], [1.709, 8.709, 16.377], [4.353, 5.137, 22.118], [0.178, 9.935, 13.698], [1.635, 1.642, 22.309], [7.213, 6.893, 24.118], [8.496, 10.386, 19.78], [3.996, 5.285, 15.382], [6.735, 4.6, 14.691], [0.754, 8.773, 18.41], [8.401, 5.216, 19.679], [4.565, 6.799, 16.825], [2.581, 10.292, 17.178], [0.524, 4.185, 12.198], [6.786, 7.779, 16.157], [1.773, 9.767, 12.725], [0.493, 5.178, 15.677], [7.622, 2.558, 13.322], [4.795, 0.035, 15.975], [7.705, 6.972, 13.916], [10.691, 7.026, 20.388], [1.048, 0.697, 15.071], [2.92, 1.39, 11.921], [2.829, 7.469, 12.978]]}, "run_times": ["melt and quench of 2 cells with the learned potential PET-MAD, 64 runs (161 atoms): 1,948 to 7,378 s each on 4 vCPUs (AMD EPYC, Intel Xeon).", "r²SCAN relaxation in VASP, 126 runs (161 atoms): 1,208 to 7,001 s each on 16 vCPUs (AMD EPYC, Intel Xeon).", "HSE06 single point in VASP, 4 runs (161 atoms): 1,937 to 2,268 s each on 16 vCPUs (AMD EPYC)."]}